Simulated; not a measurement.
{"formula": "SrNiIrSi2", "space_group": "I-4m2", "property": "electric field gradients and quadrupole couplings", "method": {"name": "r²SCAN", "program": "our DFT code", "known_error": "These runs use our DFT code's usual PAW data, as the ground state did."}, "notes": ["The gradients are for atoms at rest. Vzz is the tensor's principal value of largest size. A coupling is the size of eQVzz/h, for the isotope's tabulated quadrupole moment Q (Stone, IAEA, INDC(NDS)-0833, 2021).", "Spin–orbit coupling is left out, which can move the gradients at and beside Ir. In our tests it moved some heavy elements' by next to nothing, and Bi's in Bi₂Se₃ by over half.", "The gradients are those of the magnetic state, whose order, uneven filling of the orbitals or slight distortion can give a site a gradient or an asymmetry that the structure's symmetry forbids. Where it makes a site's atoms differ, the largest is given. An NQR line leaves out the hyperfine field of that order, which would split it."], "caution": "Some of these results are doubtful; see the notes after them.", "structure": {"cell": {"a": 4.053, "c": 10.56}, "sites": [["Sr", "2a", 0, 0, 0], ["Ni", "2c", 0, 0.5, 0.25], ["Ir", "2d", 0, 0.5, 0.75], ["Si", "4e", 0, 0, 0.3646]], "relaxed_in": "r²SCAN", "starting_structure": "a calculated one from the Alexandria database"}, "values": {"sites": {"Sr": {"Vzz_1e21_V_per_m2": -3.72, "asymmetry": 0.0, "isotope": "87Sr", "quadrupole_coupling_size_MHz": 27.4, "highest_NQR_line_MHz": 4.57}, "Ni": {"Vzz_1e21_V_per_m2": -2.72, "asymmetry": 0.0, "isotope": "61Ni", "quadrupole_coupling_size_MHz": 10.6, "highest_NQR_line_MHz": 5.32}, "Ir": {"Vzz_1e21_V_per_m2": -8.65, "asymmetry": 0.0, "Vzz_axis": "along c", "isotope": "191Ir", "quadrupole_coupling_size_MHz": 171, "highest_NQR_line_MHz": 85.4}, "Si": {"Vzz_1e21_V_per_m2": -2.71, "asymmetry": 0.86}}}, "ground_state": {"method": "r²SCAN", "program": "our DFT code", "energy_above_hull_meV_per_atom": 42, "magnetic_order": "antiferromagnetic", "kind_of_order_is_decided_in_this_method": false}, "notes_on_the_results": {"notes": ["By Löwdin's projections in our DFT code, Ir's d orbitals hold 8.11 electrons, and dxy + dx²−y² − (dxz + dyz)/2 − dz² is −0.14, with z along the axis of Vzz. These counts move charge from anions to cations, so they compare only between sites with like neighbours, and to about 0.03 electron. A positive imbalance makes Vzz more positive, but uneven p orbitals, which aren't counted, often outweigh it.", "The gradient at Ir is less sure than the known error says.", "The gradient at Ni is less sure than the known error says. In our repeats of gradients over 0.3 × 10²¹ V/m² that passed our other checks, our DFT code's and VASP's sizes differed by over a quarter at 17 of 48 sites of Ni, against 4% of the sites of most other elements.", "At Sr, Ni and Si, a coarser mesh of k-points may change the gradient by up to a quarter, or by 0.04 × 10²¹ V/m² where it is small.", "Where the asymmetry is near 1, Vzz's sign and axis say little.", "The remaining notes are on the crystal's structure and ground state.", "The magnetic order is undecided, since the lowest states are too close to rank with confidence. DFT often gives a metal weak moments that the real one lacks, so this one's may not be real."]}, "run_times": {"this_property": ["Our DFT code, r²SCAN single point with electric field gradients (10 atoms, 2,250 k-points, spin-polarised): 1.8 min on 16 vCPUs (Intel Xeon).", "Our DFT code, r²SCAN single point with electric field gradients on a coarser k-mesh as a check (10 atoms, 1,024 k-points, spin-polarised): 2.0 min on 4 vCPUs (Intel Xeon).", "Our DFT code, r²SCAN single point (10 atoms, 486 k-points, spin-polarised): 66 s on 4 vCPUs (AMD EPYC).", "Together these used 41 vCPU-minutes."]}}